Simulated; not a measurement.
{"formula": "Pb3V2O8", "space_group": "R-3m", "property": "barrier to an ion's migration", "of": {"ion": "Pb", "charge": 2, "mechanism": "vacancy", "path": "the easiest"}, "method": {"name": "a search for hops in the learned potential PET-MAD, which gave no path to be calculated in r²SCAN", "program": "UPET 0.3.1 and ASE 3.30", "known_error": "For doubly charged ions in crystals without moments we have compared only four barriers with measurements, which plain r²SCAN missed by 0.1 to 0.3 eV, three of them too low."}, "notes": ["Within one search, any second potential only recalculates the energies, with no atom moved, and its figures aren't given here.", "The values leave out spin–orbit coupling.", "The remaining notes are on the crystal's structure and ground state.", "A real form can lie above another if it is made at high pressure or temperature. DFT can also misrank two forms, as r²SCAN puts rutile above anatase, and hcp Co above bcc.", "In our tests on thirteen oxides of pentavalent V, the gap in r²SCAN was from 13% narrower than the measured one to 30% wider, and more often wider.", "With spin–orbit coupling a gap in r²SCAN is usually too narrow, so it needn't be nearer the real one than the gap without."], "caution": "Some of these results are doubtful; see the notes after them.", "values": {"barrier_eV": null}, "structure": {"cell": {"a": 5.7, "c": 20.129}, "sites": [["Pb", "3a", 0, 0, 0], ["Pb", "6c", 0, 0, 0.2015], ["V", "6c", 0, 0, 0.4047], ["O", "6c", 0, 0, 0.3208], ["O", "18h", 0.1643, 0.8357, 0.5669]], "relaxed_in": "r²SCAN", "starting_structure": "a calculated one from the Materials Project"}, "ground_state": {"method": "r²SCAN", "program": "dft", "energy_above_hull_meV_per_atom": 22, "magnetic_order": "none"}, "notes_on_the_results": {"notes": ["No barrier is given, since in the learned potential PET-MAD the atoms round the vacancy rearrange too far for it to be followed from site to site, which can be a sign that the crystal itself is unstable. That rests on structures that the potential relaxed and DFT didn't.", "The remaining notes are on the crystal's structure and ground state.", "The crystal lies 22 meV per atom above another structure of this formula, one from the Materials Project in space group P2_1/c."]}, "run_times": {"this_property": ["The learned potential PET-MAD, relaxations and nudged elastic bands for a vacancy's hops, unfinished (51 atoms): 62 s on 16 vCPUs (Intel Xeon)."]}}